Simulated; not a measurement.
{"formula": "Ni4AuZn5", "space_group": "P4/mmm", "property": "Mössbauer parameters", "of": {"nucleus": "197Au"}, "method": {"name": "r²SCAN", "program": "dft", "known_error": "Those of linear gold(I) were 11 to 38% too small, and those of square-planar gold(III) up to 1.9 mm/s off, most of all where the measured one is near zero."}, "notes": ["Spin–orbit coupling is left out, which can move the gradients at and beside Au. In our tests it moved some heavy elements' by next to nothing, and Bi's in Bi₂Se₃ by over half."], "values": {"sites": {"Au": {"isomer_shift_mm_per_s": null, "quadrupole_splitting_mm_per_s": 1.65, "Vzz_1e21_V_per_m2": 15.5, "asymmetry": 0, "Vzz_axis": "along c"}}}, "structure": {"cell": {"a": 2.731, "c": 16.646}, "sites": [["Ni", "2g", 0, 0, 0.2188], ["Ni", "2g", 0, 0, 0.4064], ["Au", "1a", 0, 0, 0], ["Zn", "1d", 0.5, 0.5, 0.5], ["Zn", "2h", 0.5, 0.5, 0.1248], ["Zn", "2h", 0.5, 0.5, 0.3132]], "relaxed_in": "r²SCAN", "starting_structure": "a calculated one from the Alexandria database"}, "ground_state": {"method": "r²SCAN", "program": "dft", "energy_above_hull_meV_per_atom": 13, "magnetic_order": "none"}, "notes_on_the_results": {"notes": ["The parameters are for atoms at rest. Velocities are for the γ ray of 77.3 keV. The splitting has the sign of eQVzz, for the ground level's tabulated quadrupole moment Q of +547 mb (Stone, IAEA, INDC(NDS)-0833, 2021).", "At Au the isomer shift comes out as +1.67 mm/s.", "By Löwdin's projections in the DFT code, Au's d orbitals hold 9.75 electrons, and dxy + dx²−y² − (dxz + dyz)/2 − dz² is −0.03, with z along the axis of Vzz. These counts move charge from anions to cations, so they compare only between sites with like neighbours, and to about 0.03 electron. A positive imbalance makes Vzz more positive, but uneven p orbitals, which aren't counted, often outweigh it.", "The isomer shift is against a source in Pt, from the density at the nucleus by a straight line that is fitted to the measured shifts of 12 sites. It misses those by nearly a fifth of their range, so the shift isn't given as a value."]}, "run_times": {"this_property": ["r²SCAN single point with electric field gradients (10 atoms, 3,174 k-points): 2.7 min on 4 vCPUs (Intel Xeon).", "r²SCAN single point with electric field gradients on a coarser k-mesh as a check (10 atoms, 1,734 k-points): 79 s on 4 vCPUs (Intel Xeon).", "r²SCAN single point (10 atoms, 676 k-points): 37 s on 4 vCPUs (AMD EPYC).", "Together these used 18 vCPU-minutes."]}}